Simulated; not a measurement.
{"formula": "HfV4In", "space_group": "F-43m", "property": "electric field gradients and quadrupole couplings", "method": {"name": "r²SCAN", "program": "dft", "known_error": "In our tests on 74 crystals, none a known magnet or with a U, 83 quadrupole couplings lay typically 10% from the measured ones, but small ones can be far off, and in four salts with nearly degenerate d orbitals Fe's Mössbauer splittings were mostly 1.6 to 3 times too large."}, "notes": ["The gradients are for atoms at rest. Vzz is the tensor's principal value of largest size. A coupling is the size of eQVzz/h, for the isotope's tabulated quadrupole moment Q (Stone, IAEA, INDC(NDS)-0833, 2021).", "Spin–orbit coupling is left out, which can move the gradients at and beside Hf and In. In our tests it moved some heavy elements' by next to nothing, and Bi's in Bi₂Se₃ by over half.", "The gradients are those of the magnetic state, whose order, uneven filling of the orbitals or slight distortion can give a site a gradient or an asymmetry that the structure's symmetry forbids. Where it makes a site's atoms differ, the largest is given. An NQR line leaves out the hyperfine field of that order, which would split it.", "The remaining notes are on the crystal's structure and ground state.", "r²SCAN can give a metal moments that are too large, or that the real one lacks, and can choose the wrong order."], "caution": "Some of these results are doubtful; see the notes after them.", "structure": {"cell": {"a": 7.333}, "sites": [["Hf", "4a", 0, 0, 0], ["V", "16e", 0.6288, 0.6288, 0.6288], ["In", "4c", 0.25, 0.25, 0.25]], "relaxed_in": "r²SCAN", "starting_structure": "a calculated one from the Alexandria database"}, "values": {"sites": {"Hf": {"Vzz_1e21_V_per_m2": -1.06, "asymmetry": 0.0, "isotope": "177Hf", "quadrupole_coupling_size_MHz": 86.4, "highest_NQR_line_MHz": 18.5}, "V": {"Vzz_1e21_V_per_m2": -3.24, "asymmetry": 0.08, "Vzz_axis": "at 44° to its shortest bond (to V)", "isotope": "51V", "quadrupole_coupling_size_MHz": 4.08, "highest_NQR_line_MHz": 0.873}, "In": {"Vzz_1e21_V_per_m2": -0.38, "asymmetry": 0.0, "isotope": "115In", "quadrupole_coupling_size_MHz": 7.07, "highest_NQR_line_MHz": 1.18}}}, "ground_state": {"method": "r²SCAN", "program": "dft", "energy_above_hull_meV_per_atom": 87, "magnetic_order": "antiferromagnetic"}, "notes_on_the_results": {"notes": ["Among the atoms of V, Vzz lies along 4 different directions.", "By Löwdin's projections, V's d orbitals hold 3.99 electrons, and dxy + dx²−y² − (dxz + dyz)/2 − dz² is −0.18, with z along the axis of Vzz. These counts move charge from anions to cations, so they compare only between sites with like neighbours, and to about 0.03 electron. A positive imbalance makes Vzz more positive, but uneven p orbitals, which aren't counted, often outweigh it.", "At Hf and In, a coarser mesh of k-points may change the gradient by up to a quarter, or by 0.04 × 10²¹ V/m² where it is small.", "The remaining notes are on the crystal's structure and ground state.", "In its magnetic order, a distortion strains the crystal by up to 0.3%, which is averaged out in the structure that is given."]}, "run_times": {"this_property": ["r²SCAN single point with electric field gradients, 2 runs (6 atoms, spin-polarised): 1.7 min (16×16×16 k-mesh) and 1.8 min (12×12×12 k-mesh) on 16 vCPUs.", "r²SCAN single point (6 atoms, 10×10×10 k-mesh, spin-polarised): 29 s on 16 vCPUs (AMD EPYC).", "Together these used 64 vCPU-minutes."]}}